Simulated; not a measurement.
{"formula": "Al5C3N", "space_group": "P6_3mc", "property": "core-level shift in X-ray photoemission", "of": {"line": "C 1s", "reference": "graphite, in space group 194"}, "method": {"name": "r²SCAN without spin–orbit coupling, with a core electron taken out of one atom in a supercell of 162 atoms, and the valence electrons relaxed (ΔSCF). Our own script subtracts the reference crystal's result", "program": "VASP 6.6.1, with our DFT code and pydefect 0.10.1 for a charged supercell's images", "known_error": "In our tests on 31 lines of mostly covalent crystals with a gap and no oxygen or halogen, it missed the measured shifts by 0.3 eV on average, usually too high, and by about 0.9 in diamond, AlN and ZnS, while in ionic oxides most shifts were about 1 eV too high."}, "notes": ["The hole leaves the supercell charged. The screening part includes a correction of +0.19 eV for its periodic images, with the electrons' permittivity of 6.3 to 6.9 that our DFT code gives in r²SCAN.", "Counted from the valence band's top, as the known error's measurements of such crystals are too, a shift tells as much of that top as of the atom's charge. Counted from the Fermi level, as most spectra are, the line would lie higher by up to that top's real distance from the conduction band. The top is r²SCAN's, whose error differs between kinds of state, so a small shift between two crystals with unlike tops may be the functional's.", "The sites of C are numbered as the structure lists them, and a value without a site is the mean over its atoms.", "A positive shift is a higher binding energy than the reference's. The initial-state part is from the level's depth in the ground state, and the screening part is positive where the hole is screened less well than in the reference. Satellites, vibrations and surfaces are left out.", "The level's depth is from the crystal's own cell, and the screening part from two runs of the supercell with the same settings, with the hole and without. There the hole's atom is a species of its own, and the others may have softer PAW files.", "The reference was calculated at its measured structure.", "The remaining notes are on the crystal's structure and ground state.", "A real form can lie above another if it is made at high pressure or temperature. DFT can also misrank two forms, as r²SCAN puts rutile above anatase, and hcp Co above bcc.", "The gap in r²SCAN is typically 20 to 30% too narrow, by our tests."], "caution": "The crystal's structure or ground state is in some doubt; see the notes after the results.", "values": {"binding_energy_from_the_valence_band_top_eV": 281.58, "binding_energy_shift_eV": -2.82, "initial_state_part_eV": -2.47, "screening_part_eV": -0.35, "binding_energy_from_the_valence_band_top_by_site_eV": {"C1": 280.69, "C2": 283.19, "C3": 280.88}, "binding_energy_shift_by_site_eV": {"C1": -3.71, "C2": -1.21, "C3": -3.52}, "initial_state_part_by_site_eV": {"C1": -3.51, "C2": -0.68, "C3": -3.22}, "screening_part_by_site_eV": {"C1": -0.2, "C2": -0.53, "C3": -0.3}, "counted_from": "the valence band's top", "reference_counted_from": "the Fermi level"}, "structure": {"cell": {"a": 3.289, "c": 21.682}, "sites": [["Al", "2a", 0, 0, 0], ["Al", "2a", 0, 0, 0.1883], ["Al", "2b", "1/3", "2/3", 0.0846], ["Al", "2b", "1/3", "2/3", 0.3028], ["Al", "2b", "1/3", "2/3", 0.8946], ["C", "2a", 0, 0, 0.0985], ["C", "2a", 0, 0, 0.3455], ["C", "2b", "1/3", "2/3", 0.9817], ["N", "2b", "1/3", "2/3", 0.218]], "relaxed_in": "r²SCAN", "starting_structure": "a measured one from the Crystallography Open Database"}, "ground_state": {"method": "r²SCAN", "program": "our DFT code", "energy_above_hull_meV_per_atom": 55, "magnetic_order": "none"}, "notes_on_the_results": {"notes": ["The remaining notes are on the crystal's structure and ground state.", "Another structure of this formula, one from the Materials Project in space group P6_3/mmc, lies 9 meV per atom below the crystal."]}, "run_times": {"this_property": ["Our DFT code, r²SCAN DFPT permittivity and Born charges with their ground state (18 atoms, 162 k-points, further k-points of its own for the field's response): 23 s on 16 vCPUs (AMD EPYC).", "pydefect, image-charge correction: 2 s on 4 vCPUs (AMD EPYC).", "Its runs, timed or not, include those on its reference."]}}